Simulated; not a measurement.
{"formula": "AlV2O4", "space_group": "I4_1/amd", "property": "relaxed structure and formation energy", "method": {"name": "r²SCAN", "program": "dft", "known_error": "On oxides and halides in our tests, it missed measured formation enthalpies by 0.07 eV per atom and volumes by 1% on average."}, "notes": ["A learned potential took the relaxation's first steps, and DFT finished it. No distortion of lower symmetry was looked for, except any that an order of spins or orbitals brings, so the crystal may be unstable against one.", "The hull is built from a list of measured and predicted phases of these elements, in the same method. Most of those were relaxed by a learned potential and then loosely by DFT, which in a few left the potential's cell as it was.", "In our tests the cohesive energies of 22 transition metals missed by 0.4 eV per atom on average, and a compound carries its elements' errors in proportion.", "The states at the Fermi level are averaged over about 0.1 eV.", "The formation energy is relative to fcc Al, bcc V and O₂ molecules.", "Without a U, r²SCAN can turn an insulating oxide or halide with moments into a metal.", "r²SCAN can give a metal moments that are too large, or that the real one lacks, and can choose the wrong order."], "values": {"formation_energy_eV_per_atom": -2.83, "energy_above_hull_meV_per_atom": 0, "cohesive_energy_eV_per_atom": 6.3, "band_gap_eV": 0.0, "states_at_fermi_level_per_eV_per_atom": 0.16, "unenhanced_sommerfeld_coefficient_mJ_per_K2_per_mol_of_atoms": 0.38, "density_g_per_cm3": 4.57, "volume_Å3_per_atom": 10.01, "magnetic_order": "antiferromagnetic", "kind_of_order_is_decided_in_this_method": true, "net_moment_μB_per_formula_unit": 0.0, "dimensions_of_bonding": 3, "is_polar": false, "nearest_neighbours_Å": {"Al–O": 1.78, "V–O": 2.05}, "neighbours": {"Al": "4 O at 1.78 Å [AlO₄ tetrahedron]", "V": "6 O (4 at 2.05 and 2 at 2.09 Å) [VO₆ octahedron]", "O": "1 Al at 1.78 Å and 3 V (2 at 2.05 and 1 at 2.09 Å)"}, "shortest_distances_of_other_pairs_Å": {"V–V": 2.9, "Al–V": 3.4, "Al–Al": 3.57}, "lowest_mixture_of_other_formulas": null, "energy_above_that_mixture_meV_per_atom": null}, "measured": ["Measured on AlV2O4 (Fd-3m): volume 9.82 Å³/atom (diffraction)."], "structure": {"origin_choice": 2, "cell": {"a": 5.798, "c": 8.336}, "sites": [["Al", "4a", 0, 0.75, 0.125], ["V", "8d", 0, 0, 0.5], ["O", "16h", 0, -0.0009, 0.249]], "relaxed_in": "r²SCAN", "before_relaxation": {"source": "a calculated one from the Materials Project", "space_group": "I4_1/amd", "origin_choice": 2, "cell": {"a": 5.906, "c": 8.177}, "sites": [["Al", "4a", 0, 0.75, 0.125], ["V", "8d", 0, 0, 0.5], ["O", "16h", 0, 0.001, 0.2474]]}}, "notes_on_the_results": {"notes": ["The crystal's structure is within 0.1 Å of space group Fd-3m.", "Another structure of this formula, one from the Materials Project in space group C2/m, lies 2 meV per atom below the crystal, which counts as a tie, and has nearly the same volume.", "The starting and relaxed structures are both distorted forms of one more symmetric crystal, but about different axes of it. So the two cells' axes are turned against each other, and their lengths and sites can't be compared one by one. The given structure, and any values by direction, are those of one domain of that distortion. A mixture of domains, or warmth, could average the distortion out.", "It has no gap, as the valence and conduction bands overlap, by at least 0.23 eV."]}, "run_times": {"relaxation_and_ground_state": ["r²SCAN single point, 5 runs (14 atoms): from 3 s (192 k-points, light settings) to 19 s (192 k-points, spin-polarised, light settings) on 4 vCPUs (AMD EPYC), summing to 50 s.", "r²SCAN single point, 8 runs (spin-polarised): from 6 s (14 atoms, 192 k-points, light settings) to 60 s (28 atoms, 96 k-points, light settings) on 16 vCPUs (AMD EPYC), summing to 3.0 min.", "r²SCAN relaxation, 7 runs (spin-polarised): from 32 s (14 atoms, 7×7×7 k-mesh, 5 steps) to 5.4 min (28 atoms, 150 k-points, 12 steps) on 16 vCPUs, summing to 16 min.", "r²SCAN single point with band energies, 4 runs (14 atoms, 600 k-points, spin-polarised): from 15 s (bands at 61 k-points) to 32 s (bands at 813 k-points) on 16 vCPUs (AMD EPYC), summing to 83 s.", "Together these used 5.5 vCPU-hours."]}}